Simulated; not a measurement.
{"formula": "YH2", "space_group": "Fm-3m", "property": "relaxed structure and ground state", "method": {"name": "B3LYP", "program": "dft", "in_general": "The crystal is relaxed with density functional theory in a plane-wave PAW code, using B3LYP, a hybrid functional that was fitted to molecules, with a fifth of exact exchange, with spin. DFT starts from a learned potential's guess (PET-MAD or PET-OMat) where that lies near the starting structure, and from the starting structure too where the guess goes far. A few collinear magnetic orders are tried wherever a moment survives, and the relaxation keeps the starting symmetry unless such an order lowers it. All this is at 0 K, for perfectly ordered crystals, without zero-point energy, spin–orbit coupling, a Hubbard U or long-range dispersion forces. Here r²SCAN relaxes each crystal first and searches its magnetic orders. B3LYP then relaxes it again on a coarser k-mesh, and its energy is corrected to the usual mesh by the change that r²SCAN shows between the two. In HSE06, where we tested it, that leaves an error of about 2 meV per atom in an insulator, and up to 20 in a metal. Where both functionals give a crystal no moments and a gap of over 0.15 eV, and r²SCAN shows that the coarser mesh displaces its structure, that is corrected in the same way."}, "notes": ["B3LYP began from r²SCAN's result, and ran on a coarser k-mesh. Its energy is corrected to the usual mesh by the change that r²SCAN shows between the two, which in a metal leaves it uncertain by 5 to 20 meV per atom."], "structure": {"cell": {"a": 5.23}, "sites": [["Y", "4a", 0, 0, 0], ["H", "8c", 0.25, 0.25, 0.25]], "relaxed_in": "B3LYP", "starting_structure": "a measured one from the Crystallography Open Database", "before_relaxation": {"space_group": "Fm-3m", "cell": {"a": 5.199}, "sites": [["Y", "4a", 0, 0, 0], ["H", "8c", 0.25, 0.25, 0.25]]}}, "values": {"volume_Å3_per_atom": 11.92, "density_g_per_cm3": 4.22, "formation_energy_eV_per_atom": -0.793, "band_gap_eV": 0.0, "magnetic_order": "none"}, "measured": ["Measured at an unlisted temperature: a = 5.199 Å (Wyckoff, Crystal Structures, volume 1, 1963; COD 9009050). The relaxed volume is 1.8% larger."], "notes_on_the_results": {"notes": ["Relaxed YH₂: space group Fm-3m, 3 atoms in the primitive cell, 11.92 Å³ per atom, 4.22 g/cm³", "Neighbours: Y has 8 H at 2.26 Å and 12 Y at 3.70 Å [YH₈ cube]. H has 4 Y at 2.26 Å.", "Formation energy: −0.793 eV per atom, from hcp Y (space group P6_3/mmc, antiferromagnetic in the lowest state that our search found in B3LYP, unlike the real metal) and H₂ molecules.", "Magnetism: no moments. No lower state with moments came from a search in r²SCAN.", "r²SCAN had relaxed the crystal to 11.73 Å³ per atom.", "Band gap (B3LYP): none, so it is a metal."]}, "run_times": {"this_calculation": ["The learned potential PET-MAD, first guess at the structure, which DFT may not use (3 atoms): 15 s on 4 vCPUs (Intel Xeon).", "r²SCAN single point, 6 runs (3 atoms): from 3 s (1,024 k-points, light settings) to 8 s (6×6×6 k-mesh, spin-polarised) on 4 vCPUs, summing to 31 s.", "r²SCAN relaxation, 2 runs (3 atoms, 4 steps): 7 s (18×18×18 k-mesh) and 9 s (1,024 k-points) on 4 vCPUs (Intel Xeon).", "r²SCAN relaxation (3 atoms, 18×18×18 k-mesh, spin-polarised, 4 steps): 13 s on 16 vCPUs (Intel Xeon).", "B3LYP relaxation (3 atoms, 9×9×9 k-mesh, 4 steps): 39 s on 16 vCPUs (AMD EPYC).", "Together these used 18 vCPU-minutes."]}}